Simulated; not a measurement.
{"formula": "Ba2TiSi2O8", "space_group": "P4bm", "property": "point defect", "of": {"defect": "P on Si's site"}, "method": {"name": "HSE06 supercell at one k-point, with the atoms held where r²SCAN left them after a search in PBEsol, and corrected for its size", "program": "VASP 6.6.1, with our DFT code for the band gap and the permittivities, and pydefect 0.10.1 for the correction"}, "notes": ["Charges from +1 to −3 were calculated, in a supercell of 52 atoms whose images lie 10.0 Å apart. There, at one mean-value k-point, away from Γ, VASP relaxed 21 defect structures with PBEsol, and then, with r²SCAN, the best at each charge that the defect held. A relaxation stops, often at its first step in the second functional, once it is predicted to gain under 4 meV more in the first or 8 meV in the second, and that gain is counted. One that runs out of steps may have up to 50 meV left. The size correction (after Kumagai and Oba) uses a static permittivity of 8.1 to 16.4 by axis.", "The remaining notes are on the crystal's structure and ground state.", "In a wide-gap oxide of Ti, V, Nb, Ta, Mo or W, the gap in r²SCAN is typically 0 to 15% below the measured edge of absorption, by our tests."], "caution": "Some of these results are doubtful; see the notes after them.", "structure": {"cell": {"a": 8.552, "c": 5.214}, "sites": [["Ba", "4c", 0.1731, 0.6731, 0], ["Ti", "2a", 0, 0, 0.4596], ["Si", "4c", 0.3719, 0.8719, 0.4831], ["O", "2a", 0, 0, 0.7833], ["O", "2b", 0.5, 0, 0.3673], ["O", "4c", 0.3736, 0.8736, 0.7884], ["O", "8d", 0.0772, 0.2073, 0.3518]], "relaxed_in": "r²SCAN", "starting_structure": "a measured one from the Crystallography Open Database"}, "values": {"stable_charges": null, "transition_levels": null}, "ground_state": {"method": "r²SCAN", "program": "our DFT code", "energy_above_hull_meV_per_atom": 0, "magnetic_order": "none"}, "notes_on_the_results": {"notes": ["VASP then ran HSE06 on five of the defect's structures and on the perfect cell, with the atoms held. Those are the states that were stable in r²SCAN or might become so, and the hybrid hasn't tested any other charge. The valence-band top is the perfect cell's highest level, moved by r²SCAN's step from its k-point to the true top, and the gap of 5.8 eV is HSE06's by our DFT code.", "Its levels in HSE06 aren't settled, since not every run finished soundly.", "Counting from the valence-band top, the study from r²SCAN's energies, in the same gap, has (+1/0) at 4.96 eV; (0/−1) at 5.17 eV; (−1/−2) at 5.42 eV. Not all of that study's levels are settled.", "These further numbers aren't settled. By HSE06's own states, at +1, −1, −2 and −3, (+1/−1) lies 0.69 eV below the conduction-band bottom, and (−1/−2) lies 0.60 eV below the conduction-band bottom."], "on_the_method": {"known_error": "Twenty donors' levels were 0.13 eV from measured ones on average, but the eight deeper than 0.1 eV were 0.3 off and the worst 1.2."}}, "run_times": {"this_property": ["Our DFT code, r²SCAN single point (26 atoms, 24 k-points): 9 s on 4 vCPUs (Intel Xeon 6975P-C).", "Our DFT code, HSE06 single point with band energies (26 atoms, 16 k-points, bands at 5 k-points): 2.0 min on 16 vCPUs (AMD EPYC).", "Our DFT code, r²SCAN single point with band energies (26 atoms, 54 k-points, bands at 4 k-points): 25 s on 4 vCPUs (Intel Xeon 6975P-C).", "Our DFT code, r²SCAN DFPT Γ-point phonons, permittivity and Born charges with their ground state (26 atoms, 24 k-points, further k-points of its own for the field's response): 98 s on 16 vCPUs (AMD EPYC).", "pydefect, finite-size charge corrections, 26 runs: 2 to 3 s each on 4 vCPUs, summing to 55 s.", "Its runs, timed or not, include those on the perfect crystal, and the semilocal search for the defect's structures."]}}